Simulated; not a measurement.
{"series": "A free film of polar orthorhombic (Pca2₁) ZrO2 with (100) faces, 6 layers of cations thick, at its crystal's own lattice, bare", "what_changes": "the cell, in which a larger one allows more reconstructions", "about": "These values are gathered from the members' own records, and the series may have further members that aren't given here. A pair of members is compared in the methods that have both. The methods disagree on it if two put it in opposite orders, each by more than any stated margin, and it's otherwise too close to tell if one is within that margin. Signs are counted likewise. A percentage is null where the mean size is within the margin. Agreement between methods doesn't show that they're right.", "quantities": [{"quantity": "the mean surface energy of its two faces, in J/m²", "methods_and_checks": ["Single points, in VASP unless another code is named, on r²SCAN+rVV10 structures that the learned potential PET-MAD searched, at 0 K with static nuclei. One-shot HSE06 is HSE06's energy and levels on r²SCAN+rVV10's orbitals, without self-consistency. r²SCAN+rVV10's bare surface energies, as means over Wulff shapes, against 17 measured on oxides, nearly all by calorimetry on powders: 28% off on average (our mark is 25%), and 7 are too large in size; the changes between them are 79% off (mark 50%), and 37 of 49 go the right way. This missed our marks. The measurements disagree too: monoclinic ZrO2 has 3.45 J/m² by its heat of solution (Radha et al., 2009), and 1.93 by that of adsorbing water (Drazin and Castro, 2015). r²SCAN+rVV10's shifts of the outer atoms, against 18 from diffraction on TiO2, Al2O3, MgO and ZnO: 64% off on average (our mark is 40%), and 12 are too large in size; 16 of 18 have the right sign. This missed our marks. A search with twice the effort, from another seed, found a lower form, by over 0.02 J/m², in 0 of 40 bare films that keep their phase. The largest gain was 0.00 J/m², or 0% of their mean surface energy. The records give the forms so found, but a film with no such start may have missed as much."], "members": [{"member": "1×1", "note": "A film that we count as having left this phase is 0.03 J/m² lower in r²SCAN+rVV10.", "r²SCAN+rVV10": 1.766, "r²SCAN": 1.505, "PBEsol": 1.457, "LDA": 1.737, "one-shot HSE06": 1.372, "HSE06": 1.373}, {"member": "1×2", "note": "It isn't the lowest form, as in the face's smallest cell a film that we count as having left this phase lies 0.03 J/m² lower in r²SCAN+rVV10.", "r²SCAN+rVV10": 1.765, "r²SCAN": 1.504, "PBEsol": 1.457, "LDA": 1.738, "one-shot HSE06": 1.372, "HSE06": 1.373}, {"member": "2×1", "note": "It isn't the lowest form, as in the face's smallest cell a film that we count as having left this phase lies 0.03 J/m² lower in r²SCAN+rVV10.", "r²SCAN+rVV10": 1.766, "r²SCAN": 1.505, "PBEsol": 1.457, "LDA": 1.738, "one-shot HSE06": 1.372, "HSE06": 1.373}], "agreement": {"margin": 0.02, "all methods": {"on_each_member's_sign": {"agree": 3, "disagree": 0}, "on_each_pair's_order": {"agree": 0, "disagree": 0, "too_close_to_tell": 3}}, "r²SCAN against r²SCAN+rVV10": {"on_each_member's_sign": {"agree": 3, "disagree": 0}, "on_each_pair's_order": {"agree": 0, "disagree": 0, "too_close_to_tell": 3}, "mean_difference": -0.261, "mean_absolute_difference_as_percent_of_the_mean_size": 14.8, "mean_absolute_difference_in_changes_between_members_as_percent_of_their_mean_size": null}, "PBEsol against r²SCAN+rVV10": {"on_each_member's_sign": {"agree": 3, "disagree": 0}, "on_each_pair's_order": {"agree": 0, "disagree": 0, "too_close_to_tell": 3}, "mean_difference": -0.309, "mean_absolute_difference_as_percent_of_the_mean_size": 17.5, "mean_absolute_difference_in_changes_between_members_as_percent_of_their_mean_size": null}, "LDA against r²SCAN+rVV10": {"on_each_member's_sign": {"agree": 3, "disagree": 0}, "on_each_pair's_order": {"agree": 0, "disagree": 0, "too_close_to_tell": 3}, "mean_difference": -0.028, "mean_absolute_difference_as_percent_of_the_mean_size": 1.6, "mean_absolute_difference_in_changes_between_members_as_percent_of_their_mean_size": null}, "one-shot HSE06 against r²SCAN+rVV10": {"on_each_member's_sign": {"agree": 3, "disagree": 0}, "on_each_pair's_order": {"agree": 0, "disagree": 0, "too_close_to_tell": 3}, "mean_difference": -0.394, "mean_absolute_difference_as_percent_of_the_mean_size": 22.3, "mean_absolute_difference_in_changes_between_members_as_percent_of_their_mean_size": null}, "HSE06 against r²SCAN+rVV10": {"on_each_member's_sign": {"agree": 3, "disagree": 0}, "on_each_pair's_order": {"agree": 0, "disagree": 0, "too_close_to_tell": 3}, "mean_difference": -0.393, "mean_absolute_difference_as_percent_of_the_mean_size": 22.2, "mean_absolute_difference_in_changes_between_members_as_percent_of_their_mean_size": null}}}, {"quantity": "the film's energy over the compound's usual crystal, in meV per cation", "methods_and_checks": ["Single points, in VASP unless another code is named, on r²SCAN+rVV10 structures that the learned potential PET-MAD searched, at 0 K with static nuclei. One-shot HSE06 is HSE06's energy and levels on r²SCAN+rVV10's orbitals, without self-consistency. r²SCAN+rVV10's bare surface energies, as means over Wulff shapes, against 17 measured on oxides, nearly all by calorimetry on powders: 28% off on average (our mark is 25%), and 7 are too large in size; the changes between them are 79% off (mark 50%), and 37 of 49 go the right way. This missed our marks. The measurements disagree too: monoclinic ZrO2 has 3.45 J/m² by its heat of solution (Radha et al., 2009), and 1.93 by that of adsorbing water (Drazin and Castro, 2015). r²SCAN+rVV10's shifts of the outer atoms, against 18 from diffraction on TiO2, Al2O3, MgO and ZnO: 64% off on average (our mark is 40%), and 12 are too large in size; 16 of 18 have the right sign. This missed our marks. A search with twice the effort, from another seed, found a lower form, by over 0.02 J/m², in 0 of 40 bare films that keep their phase. The largest gain was 0.00 J/m², or 0% of their mean surface energy. The records give the forms so found, but a film with no such start may have missed as much."], "members": [{"member": "1×1", "note": "A film that we count as having left this phase is 0.03 J/m² lower in r²SCAN+rVV10.", "r²SCAN+rVV10": 507.6, "r²SCAN": 452.9, "PBEsol": 442.3, "LDA": 505.2, "one-shot HSE06": 429.8, "HSE06": 430.4}, {"member": "1×2", "note": "It isn't the lowest form, as in the face's smallest cell a film that we count as having left this phase lies 0.03 J/m² lower in r²SCAN+rVV10.", "r²SCAN+rVV10": 507.5, "r²SCAN": 452.8, "PBEsol": 442.3, "LDA": 505.3, "one-shot HSE06": 429.8, "HSE06": 430.4}, {"member": "2×1", "note": "It isn't the lowest form, as in the face's smallest cell a film that we count as having left this phase lies 0.03 J/m² lower in r²SCAN+rVV10.", "r²SCAN+rVV10": 507.5, "r²SCAN": 452.8, "PBEsol": 442.3, "LDA": 505.4, "one-shot HSE06": 429.8, "HSE06": 430.2}], "agreement": {"margin": 3.0, "all methods": {"on_each_member's_sign": {"agree": 3, "disagree": 0}, "on_each_pair's_order": {"agree": 0, "disagree": 0, "too_close_to_tell": 3}}, "r²SCAN against r²SCAN+rVV10": {"on_each_member's_sign": {"agree": 3, "disagree": 0}, "on_each_pair's_order": {"agree": 0, "disagree": 0, "too_close_to_tell": 3}, "mean_difference": -54.7, "mean_absolute_difference_as_percent_of_the_mean_size": 10.8, "mean_absolute_difference_in_changes_between_members_as_percent_of_their_mean_size": null}, "PBEsol against r²SCAN+rVV10": {"on_each_member's_sign": {"agree": 3, "disagree": 0}, "on_each_pair's_order": {"agree": 0, "disagree": 0, "too_close_to_tell": 3}, "mean_difference": -65.2, "mean_absolute_difference_as_percent_of_the_mean_size": 12.9, "mean_absolute_difference_in_changes_between_members_as_percent_of_their_mean_size": null}, "LDA against r²SCAN+rVV10": {"on_each_member's_sign": {"agree": 3, "disagree": 0}, "on_each_pair's_order": {"agree": 0, "disagree": 0, "too_close_to_tell": 3}, "mean_difference": -2.23, "mean_absolute_difference_as_percent_of_the_mean_size": 0.4, "mean_absolute_difference_in_changes_between_members_as_percent_of_their_mean_size": null}, "one-shot HSE06 against r²SCAN+rVV10": {"on_each_member's_sign": {"agree": 3, "disagree": 0}, "on_each_pair's_order": {"agree": 0, "disagree": 0, "too_close_to_tell": 3}, "mean_difference": -77.7, "mean_absolute_difference_as_percent_of_the_mean_size": 15.3, "mean_absolute_difference_in_changes_between_members_as_percent_of_their_mean_size": null}, "HSE06 against r²SCAN+rVV10": {"on_each_member's_sign": {"agree": 3, "disagree": 0}, "on_each_pair's_order": {"agree": 0, "disagree": 0, "too_close_to_tell": 3}, "mean_difference": -77.2, "mean_absolute_difference_as_percent_of_the_mean_size": 15.2, "mean_absolute_difference_in_changes_between_members_as_percent_of_their_mean_size": null}}}, {"quantity": "the film's gap, in eV", "methods_and_checks": ["Single points, in VASP unless another code is named, on r²SCAN+rVV10 structures that the learned potential PET-MAD searched, at 0 K with static nuclei. One-shot HSE06 is HSE06's energy and levels on r²SCAN+rVV10's orbitals, without self-consistency. The crystals' ionisation energies in HSE06, one-shot or self-consistent, against 9 from photoemission on oxides and GaN: 7% off on average (our mark is 10%), and 3 are too large in size; the changes between them are 71% off (mark 50%), and 24 of 27 go the right way. This missed our marks. A search with twice the effort, from another seed, found a lower form, by over 0.02 J/m², in 0 of 40 bare films that keep their phase. The largest gain was 0.00 J/m², or 0% of their mean surface energy. The records give the forms so found, but a film with no such start may have missed as much. One-shot gaps are wider than self-consistent ones by 10% in TiO2, 32% in CeO2, and within 5% of them in our other compounds that had both."], "members": [{"member": "1×1", "note": "A film that we count as having left this phase is 0.03 J/m² lower in r²SCAN+rVV10.", "r²SCAN+rVV10": 4.01, "one-shot HSE06": 5.22, "HSE06": 5.1}, {"member": "1×2", "note": "It isn't the lowest form, as in the face's smallest cell a film that we count as having left this phase lies 0.03 J/m² lower in r²SCAN+rVV10.", "r²SCAN+rVV10": 4.01, "one-shot HSE06": 5.21, "HSE06": 5.1}, {"member": "2×1", "note": "It isn't the lowest form, as in the face's smallest cell a film that we count as having left this phase lies 0.03 J/m² lower in r²SCAN+rVV10.", "r²SCAN+rVV10": 4.01, "one-shot HSE06": 5.22, "HSE06": 5.1}], "agreement": {"margin": 0.05, "all methods": {"on_each_member's_sign": {"agree": 3, "disagree": 0}, "on_each_pair's_order": {"agree": 0, "disagree": 0, "too_close_to_tell": 3}}, "one-shot HSE06 against r²SCAN+rVV10": {"on_each_member's_sign": {"agree": 3, "disagree": 0}, "on_each_pair's_order": {"agree": 0, "disagree": 0, "too_close_to_tell": 3}, "mean_difference": 1.21, "mean_absolute_difference_as_percent_of_the_mean_size": 30.1, "mean_absolute_difference_in_changes_between_members_as_percent_of_their_mean_size": null}, "HSE06 against r²SCAN+rVV10": {"on_each_member's_sign": {"agree": 3, "disagree": 0}, "on_each_pair's_order": {"agree": 0, "disagree": 0, "too_close_to_tell": 3}, "mean_difference": 1.09, "mean_absolute_difference_as_percent_of_the_mean_size": 27.2, "mean_absolute_difference_in_changes_between_members_as_percent_of_their_mean_size": null}}}, {"quantity": "the crystal's ionisation energy through the film's faces, as their mean, in eV", "methods_and_checks": ["Single points, in VASP unless another code is named, on r²SCAN+rVV10 structures that the learned potential PET-MAD searched, at 0 K with static nuclei. One-shot HSE06 is HSE06's energy and levels on r²SCAN+rVV10's orbitals, without self-consistency. The crystals' ionisation energies in HSE06, one-shot or self-consistent, against 9 from photoemission on oxides and GaN: 7% off on average (our mark is 10%), and 3 are too large in size; the changes between them are 71% off (mark 50%), and 24 of 27 go the right way. This missed our marks. A search with twice the effort, from another seed, found a lower form, by over 0.02 J/m², in 0 of 40 bare films that keep their phase. The largest gain was 0.00 J/m², or 0% of their mean surface energy. The records give the forms so found, but a film with no such start may have missed as much. One-shot gaps are wider than self-consistent ones by 10% in TiO2, 32% in CeO2, and within 5% of them in our other compounds that had both."], "members": [{"member": "1×1", "note": "A film that we count as having left this phase is 0.03 J/m² lower in r²SCAN+rVV10.", "r²SCAN+rVV10": 7.78, "one-shot HSE06": 8.53, "HSE06": 8.54}, {"member": "1×2", "note": "It isn't the lowest form, as in the face's smallest cell a film that we count as having left this phase lies 0.03 J/m² lower in r²SCAN+rVV10.", "r²SCAN+rVV10": 7.78, "one-shot HSE06": 8.53, "HSE06": 8.53}, {"member": "2×1", "note": "It isn't the lowest form, as in the face's smallest cell a film that we count as having left this phase lies 0.03 J/m² lower in r²SCAN+rVV10.", "r²SCAN+rVV10": 7.78, "one-shot HSE06": 8.53, "HSE06": 8.52}], "agreement": {"margin": 0.05, "all methods": {"on_each_member's_sign": {"agree": 3, "disagree": 0}, "on_each_pair's_order": {"agree": 0, "disagree": 0, "too_close_to_tell": 3}}, "one-shot HSE06 against r²SCAN+rVV10": {"on_each_member's_sign": {"agree": 3, "disagree": 0}, "on_each_pair's_order": {"agree": 0, "disagree": 0, "too_close_to_tell": 3}, "mean_difference": 0.75, "mean_absolute_difference_as_percent_of_the_mean_size": 9.6, "mean_absolute_difference_in_changes_between_members_as_percent_of_their_mean_size": null}, "HSE06 against r²SCAN+rVV10": {"on_each_member's_sign": {"agree": 3, "disagree": 0}, "on_each_pair's_order": {"agree": 0, "disagree": 0, "too_close_to_tell": 3}, "mean_difference": 0.75, "mean_absolute_difference_as_percent_of_the_mean_size": 9.6, "mean_absolute_difference_in_changes_between_members_as_percent_of_their_mean_size": null}}}, {"quantity": "the mean surface stress, in N/m", "methods_and_checks": ["Single points, in VASP unless another code is named, on r²SCAN+rVV10 structures that the learned potential PET-MAD searched, at 0 K with static nuclei. One-shot HSE06 is HSE06's energy and levels on r²SCAN+rVV10's orbitals, without self-consistency. It hasn't been checked against measurements. A search with twice the effort, from another seed, found a lower form, by over 0.02 J/m², in 0 of 40 bare films that keep their phase. The largest gain was 0.00 J/m², or 0% of their mean surface energy. The records give the forms so found, but a film with no such start may have missed as much."], "members": [{"member": "1×1", "note": "A film that we count as having left this phase is 0.03 J/m² lower in r²SCAN+rVV10.", "r²SCAN+rVV10": 0.78}, {"member": "1×2", "note": "It isn't the lowest form, as in the face's smallest cell a film that we count as having left this phase lies 0.03 J/m² lower in r²SCAN+rVV10.", "r²SCAN+rVV10": 0.79}, {"member": "2×1", "note": "It isn't the lowest form, as in the face's smallest cell a film that we count as having left this phase lies 0.03 J/m² lower in r²SCAN+rVV10.", "r²SCAN+rVV10": 0.8}]}, {"quantity": "the polar shift in the film's middle, as a percentage of the crystal's", "methods_and_checks": ["Single points, in VASP unless another code is named, on r²SCAN+rVV10 structures that the learned potential PET-MAD searched, at 0 K with static nuclei. One-shot HSE06 is HSE06's energy and levels on r²SCAN+rVV10's orbitals, without self-consistency. It hasn't been checked against measurements. A search with twice the effort, from another seed, found a lower form, by over 0.02 J/m², in 0 of 40 bare films that keep their phase. The largest gain was 0.00 J/m², or 0% of their mean surface energy. The records give the forms so found, but a film with no such start may have missed as much."], "members": [{"member": "1×1", "note": "A film that we count as having left this phase is 0.03 J/m² lower in r²SCAN+rVV10.", "r²SCAN+rVV10": 79.0}, {"member": "1×2", "note": "It isn't the lowest form, as in the face's smallest cell a film that we count as having left this phase lies 0.03 J/m² lower in r²SCAN+rVV10.", "r²SCAN+rVV10": 79.0}, {"member": "2×1", "note": "It isn't the lowest form, as in the face's smallest cell a film that we count as having left this phase lies 0.03 J/m² lower in r²SCAN+rVV10.", "r²SCAN+rVV10": 79.0}]}]}